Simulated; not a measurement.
{"formula": "NaI", "space_group": "Fm-3m", "property": "sound speeds, the Debye temperature, and rough estimates of the thermal conductivity", "method": {"name": "Christoffel's equation for sound, starting from the crystal as relaxed in optB86b-vdW", "program": "VASP 6.6.1", "run_in": "optB86b-vdW", "by_quantity": ["Debye temperature, longitudinal speed of sound, transverse speed of sound: optB86b-vdW, from the elastic constants"], "in_general": "The elastic constants, from strained cells in the ground state's own method, give the speeds and the Debye temperature. Cahill's model gives the conductivity of a glass, and Slack's formula a rough one for the crystal, with no scattering calculated and the anharmonicity guessed from Poisson's ratio. In our test on 51 measured crystals, with r²SCAN's elastic constants, Slack's was typically off by a factor of 2.6, either way. The ground state's own program gives the stresses. Our own scripts fit the elastic constants to them, and apply the published formulas."}, "structure": {"cell": {"a": 6.435}, "sites": [["Na", "4a", 0, 0, 0], ["I", "4b", 0.5, 0.5, 0.5]], "relaxed_in": "optB86b-vdW", "starting_structure": "a measured one from the Crystallography Open Database"}, "values": {"longitudinal_sound_speed_of_a_polycrystal_in_km/s": 2.86, "shear_sound_speed_of_a_polycrystal_in_km/s": 1.64, "Debye_mean_of_the_sound_speeds_in_km/s": 1.8, "highest_sound_speed_in_any_direction_in_km/s": 3.17, "lowest_sound_speed_in_any_direction_in_km/s": 1.42, "acoustic_impedance_of_a_polycrystal_in_MRayl": 10.7, "Debye_temperature_from_the_elastic_constants_in_K": 166, "least_lattice_thermal_conductivity_at_300_K_by_Cahill's_model_in_W/(m_K)": 0.32, "lattice_thermal_conductivity_at_300_K_by_Slack's_formula_in_W/(m_K)": 3.2}, "notes_on_the_results": {"notes": ["Sound, from the elastic constants by VASP's optB86b-vdW: in a polycrystal 2.86 km/s lengthwise and 1.64 in shear, from a bulk modulus of 17.3 GPa, a shear modulus of 10.0 GPa and a density of 3.74 g/cm³. Its acoustic impedance is 10.7 MRayl.", "The three waves' speeds in km/s are 3.17, 1.42 and 1.42 along a. Over all directions they range from 1.42 to 3.17.", "Debye temperature: 166 K, from a mean speed of 1.80 km/s, which is over the single crystal's directions and weights the slowest waves most.", "Cahill's model gives 0.32 W/(m K) at 300 K for the conductivity that its lattice would have as a glass, which is roughly the least that it could have.", "Slack's formula gives 3.2 W/(m K) at 300 K, for 2 atoms in the primitive cell and a Grüneisen parameter of 1.53, which is only guessed from Poisson's ratio, 0.26. No scattering of phonons was calculated."]}, "run_times": {"this_calculation": ["The learned potential PET-OMat, finite-difference Hessian to precondition DFT's relaxation, 2 runs (2 atoms): 1 s each on 4 vCPUs (AMD EPYC).", "VASP, optB86b-vdW relaxation in a fixed cell for the elastic constants, 2 runs (2 atoms, 7×7×7 k-mesh, 1 step): 19 to 21 s each on 16 vCPUs (AMD EPYC).", "Together these used 11 vCPU-minutes."]}}